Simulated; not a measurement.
{"what": "The passage of one Au atom through monolayer 1H-MoTe₂ with two Te vacancies, one in each face and as close as they can be.", "series": ["Metals through monolayer 1H-MoTe₂ with two Te vacancies, one in each face and as close as they can be (the metal changes)", "Au through openings in monolayer 1H-MoTe₂ (the opening changes)", "Au through sheets with two chalcogen vacancies, one in each face and as close as they can be (the sheet changes)"], "method": "Plane-wave PAW DFT in our DFT code, with a smooth cutoff about 450 eV, Gaussian smearing of 0.01 eV, a dipole correction and a search for lower electronic states at each minimum and top. Structures, and every value that names no other method, are from r²SCAN+rVV10 on Γ alone, at its own lattice constant. The values of HSE06+rVV10, rev-vdW-DF2, RPBE are single points at those structures, and not their own minima or saddles. HSE06's rVV10 has our DFT code's own fitted damping. RPBE has no dispersion. Each value under energies includes the change that r²SCAN+rVV10 gave on a Γ-centred 3×3 k-mesh. The periodic cell is neutral, with one guest, and the sheet free-standing, with no substrate, metal film or field. Energies are static, with no zero-point or thermal terms, and with collinear spin and no spin–orbit coupling.", "search": "The learned potential PET-MAD-S 1.6 proposed the structures: it dropped the atom on up to ten spots of each face (or of one, where they're alike) and put it at 16 random places in the sheet, all within 2.6 Å of the defect's middle, and relaxed 14 ways through, of which 3 had their minima relaxed in DFT. The minima and tops given here were then relaxed in r²SCAN+rVV10, with every atom free and the cell fixed, the tops by a climbing elastic band. The atom was also dropped into the widest channel in r²SCAN+rVV10 itself. The path is the lowest over all those hops, which may be joined through copies by symmetry. Hops that looked far lower than the highest weren't climbed. No search was made for a path on which one of the sheet's atoms goes on in the guest's place, so a lower route may exist.", "lab_check": "The barriers are unchecked, as we found no measured one for a metal's passage through a known opening. Against related measurements, mostly on supported sheets or bulk crystals, r²SCAN+rVV10 missed two of our marks. Taking a top under the free atom's energy plus 0.3 eV as passable, it gave 4 of 5 reported outcomes (3 of them inferred with DFT's help), but not the only one that was blocked, Au at bilayer silica. For K on graphene it gave a binding 46% (0.46 eV) stronger, and a height just over 7% lower, than those on graphite, against marks of 25% and 7%. It met our marks on 6 bond lengths in graphene's holes (1.2% off on average; 4 are EXAFS fits of N-doped carbon powders) and on adatoms' sites and magnetism (5 of 6 right, but not Co's site).", "known_errors": "The search can miss a lower path or minimum. A second one, with other random starts and twice the effort, moved 5 of 58 random cases' barriers by over 0.1 eV: one down by 0.4 eV (53%), and four up by 8 to 14%. Another learned potential led DFT to a barrier over 0.1 eV lower in 2 of 27 (by 4 to 5%), and to such a deeper minimum in 1 of 28 (by 7% of its binding). Cells about twice as large moved 10 barriers by 0.05 eV on average (1.5% of their mean, but 45% of the smallest), and their binding energies by up to 7%, though the cases that depend most on the k-mesh weren't among them. In 4 cases VASP, on the same structures, differed by up to 0.02 eV in the barrier (at most 8%) and up to 0.13 eV in the binding energy (29% of that one).", "definitions": "A minimum counts if the guest has pulled none of the sheet's atoms from its place and lies within 3.4 Å of the defect's axis, or else only where no other was found. A landing is the lowest such one that an atom dropped from that side relaxed into, which can lie within the sheet, or at which the proposed paths stopped at over 2.3 Å from the middle on that side, if the way from there has the same top. A barrier is the path's top over that landing, so it leaves out the energy to get away again afterwards. The binding energy is the free atom's and the empty sheet's, less that of the deepest minimum that counts, which needn't lie on the path. A height is over the sheet's middle plane, as that lies about the atom. The solid metal is fcc Au.", "empty_sheet": {"cell": "Mo21Te40", "unstrained_lattice_constant_A": 3.54, "faces_are_alike": true, "widest_straight_channel_radius_to_the_nuclei_A": 1.87, "cell_moment_muB": {"r²SCAN+rVV10": 0.0, "HSE06+rVV10": 0.0, "rev-vdW-DF2": 0.0, "RPBE": 0.0}, "highest_filled_and_lowest_empty_level_from_the_upper_vacuum_eV": {"r²SCAN+rVV10": [-5.1, -4.03], "HSE06+rVV10": [-5.35, -3.89]}, "about": "This is the lowest form that was found from starts near the plain cut. One whose atoms have hopped to other sites could be lower.", "largest_move_as_the_opening_relaxed_A": 0.45}, "free_atom_moment_muB": {"r²SCAN+rVV10": 1.0, "HSE06+rVV10": 1.0, "rev-vdW-DF2": 1.0, "RPBE": 1.0}, "outcome": "In r²SCAN+rVV10 the opening holds the atom 1.9 eV more tightly than the perfect sheet does, so getting away costs more than passing. In its deepest minimum the guest has taken the site of one Mo, which it has pushed 2.0 Å away. That minimum still counts, as that atom keeps at least half of its bonds.", "energies": {"barrier_from_above_eV": {"r²SCAN+rVV10": 0.63, "HSE06+rVV10": 0.44, "rev-vdW-DF2": 0.76, "RPBE": 0.73}, "binding_energy_eV": {"r²SCAN+rVV10": 3.28, "HSE06+rVV10": 3.54, "rev-vdW-DF2": 2.8, "RPBE": 1.74}, "top_over_the_free_atom_eV": {"r²SCAN+rVV10": -2.6, "HSE06+rVV10": -2.84, "rev-vdW-DF2": -2.08, "RPBE": -1.2}, "top_over_the_deepest_minimum_eV": {"r²SCAN+rVV10": 0.68, "HSE06+rVV10": 0.69, "rev-vdW-DF2": 0.72, "RPBE": 0.54}, "deepest_minimum_over_the_solid_metal_eV": {"r²SCAN+rVV10": 0.54}, "top_over_the_solid_metal_eV": {"r²SCAN+rVV10": 1.21}, "deepest_minimum_over_an_adatom_on_the_perfect_sheet_eV": {"r²SCAN+rVV10": -1.89, "HSE06+rVV10": -2.29, "rev-vdW-DF2": -1.53, "RPBE": -1.1}, "top_over_an_adatom_on_the_perfect_sheet_eV": {"r²SCAN+rVV10": -1.21, "HSE06+rVV10": -1.59, "rev-vdW-DF2": -0.81, "RPBE": -0.56}}, "agreement": {"barrier_from_above": "The 4 functionals span 0.32 eV (51% of r²SCAN+rVV10's value), and agree on the sign.", "binding_energy": "The 4 functionals span 1.80 eV (55% of r²SCAN+rVV10's value), and agree on the sign.", "top_over_the_free_atom": "The 4 functionals span 1.64 eV (63% of r²SCAN+rVV10's value), and agree on the sign."}, "rates": {"about": "log₁₀ of the passages a second of an atom at the upper landing, by Arrhenius's law with an assumed, and not calculated, attempt frequency of 10¹³ per second. It leaves out getting away on the far side, and the atom's leaving by easier ways.", "at_100_C": {"r²SCAN+rVV10": 4.5, "HSE06+rVV10": 7.1, "rev-vdW-DF2": 2.7, "RPBE": 3.1, "spread_in_decades": 4.3}, "at_400_C": {"r²SCAN+rVV10": 8.3, "HSE06+rVV10": 9.7, "rev-vdW-DF2": 7.3, "RPBE": 7.5, "spread_in_decades": 2.4}}, "landing_from_above": {"height_A": 2.14, "nearest_neighbours_A": {"Mo": [2.72, 2.75, 2.75]}, "guest_hirshfeld_moment_muB": 0.03, "guest_bader_charge_e": -0.33, "largest_move_of_a_sheet_atom_A": 0.21, "cell_moment_muB": {"r²SCAN+rVV10": 1.0, "HSE06+rVV10": 1.0, "rev-vdW-DF2": 1.0, "RPBE": 1.0}, "highest_filled_and_lowest_empty_level_from_the_upper_vacuum_eV": {"r²SCAN+rVV10": [-4.58, -3.93], "HSE06+rVV10": [-4.99, -3.81]}}, "deepest_minimum": {"height_A": -0.71, "nearest_neighbours_A": {"Mo": [2.69, 2.69, 2.75]}, "guest_hirshfeld_moment_muB": 0.02, "guest_bader_charge_e": -0.54, "sheet_bonds_opened": ["Mo–Mo from 2.76 to 5.06 Å", "Mo–Mo from 2.76 to 5.10 Å"], "sheet_bonds_made": ["Mo–Mo from 3.86 to 2.63 Å", "Mo–Mo from 3.86 to 2.62 Å", "Mo–Te from 4.87 to 2.91 Å", "Mo–Te from 4.87 to 2.91 Å"], "largest_move_of_a_sheet_atom_A": 2.01, "cell_moment_muB": {"r²SCAN+rVV10": 1.0, "HSE06+rVV10": 1.0, "rev-vdW-DF2": 1.0, "RPBE": 1.0}, "highest_filled_and_lowest_empty_level_from_the_upper_vacuum_eV": {"r²SCAN+rVV10": [-4.94, -4.39], "HSE06+rVV10": [-5.29, -4.31]}}, "top_of_the_path": {"height_A": 1.64, "nearest_neighbours_A": {"Mo": [2.68, 2.69, 2.69]}, "guest_hirshfeld_moment_muB": 0.05, "guest_bader_charge_e": -0.52, "sheet_bonds_opened": ["Mo–Mo from 2.76 to 3.66 Å", "Mo–Mo from 2.76 to 3.65 Å", "Mo–Mo from 2.76 to 3.81 Å"], "largest_move_of_a_sheet_atom_A": 0.6, "cell_moment_muB": {"r²SCAN+rVV10": 1.0, "HSE06+rVV10": 1.0, "rev-vdW-DF2": 1.0, "RPBE": 1.0}, "highest_filled_and_lowest_empty_level_from_the_upper_vacuum_eV": {"r²SCAN+rVV10": [-4.76, -4.42], "HSE06+rVV10": [-5.21, -4.36]}, "energy_of_bending_the_sheet_alone_eV": 1.88}, "path": {"about": "From above to below, in r²SCAN+rVV10, without the finer mesh. Energies count from the landing from above, and the images' include the smearing's entropy.", "steps": [{"minimum_eV": 0.0, "height_A": 2.14, "nearest_neighbours_A": {"Mo": [2.72, 2.75, 2.75]}}, {"hop": "climbed", "top_eV": 0.59, "images_height_A": [2.14, 1.92, 1.64, 0.95, -0.0], "images_eV": [0.0, 0.26, 0.59, 0.44, 0.37], "images_cell_moment_muB": [1.0, 1.0, 1.0, 1.0, 1.0]}, {"minimum_eV": 0.37, "height_A": -0.0, "nearest_neighbours_A": {"Mo": [2.49, 2.5, 2.53]}}, {"hop": "climbed", "top_eV": 0.59, "images_height_A": [-0.0, -0.46, -0.92, -1.35, -1.64, -1.81, -2.0, -2.14], "images_eV": [0.37, 0.4, 0.43, 0.53, 0.59, 0.48, 0.12, 0.0], "images_cell_moment_muB": [1.0, 1.0, 1.0, 1.0, 1.0, 1.0, 1.0, 1.0]}, {"minimum_eV": 0.0, "height_A": -2.14, "nearest_neighbours_A": {"Mo": [2.72, 2.75, 2.75]}}], "crosses_this_far_from_the_axis_A": 0.1, "higher_paths_tops_eV": [0.62, 0.68]}, "structures": {"about": "Cartesian positions in Å, from r²SCAN+rVV10, of the guest and of 24 of the sheet's atoms about its way.", "cell": [[15.928, 3.065, 0.0], [-10.619, 12.261, 0.0], [0.0, 0.0, 18.0]], "empty": ["Mo -1.38 0.81 0.00", "Mo -3.51 4.02 0.00", "Te -1.70 2.90 1.77", "Te -1.70 2.90 -1.77", "Mo 3.48 -2.01 0.00", "Mo 1.39 0.79 0.00", "Te 3.36 0.02 1.77", "Te 3.36 0.02 -1.77", "Mo 0.00 4.02 0.00", "Te 1.70 2.88 1.77", "Te 1.70 2.88 -1.77", "Mo 5.24 1.03 0.00", "Mo 3.51 4.01 0.00", "Mo -1.73 -5.05 0.00", "Mo -3.48 -2.01 0.00", "Te -1.66 -2.92 1.77", "Te -1.66 -2.92 -1.77", "Mo -5.23 1.04 0.00", "Te -3.35 0.03 1.77", "Te -3.35 0.03 -1.77", "Mo 1.72 -5.05 0.00", "Mo -0.01 -1.60 0.00", "Te 1.65 -2.91 1.77", "Te 1.65 -2.91 -1.77"], "landing_from_above": ["Au 0.04 -0.02 2.16", "Mo -1.43 0.83 0.03", "Mo -3.50 4.03 0.00", "Te -1.71 2.95 1.77", "Te -1.68 2.91 -1.76", "Mo 3.51 -2.03 0.01", "Mo 1.48 0.97 0.04", "Te 3.42 0.03 1.76", "Te 3.37 0.03 -1.74", "Mo 0.01 4.06 0.01", "Te 1.75 3.01 1.80", "Te 1.72 2.97 -1.78", "Mo 5.26 1.04 0.00", "Mo 3.53 4.05 0.00", "Mo -1.75 -5.08 0.00", "Mo -3.51 -2.04 0.01", "Te -1.74 -3.02 1.81", "Te -1.72 -2.98 -1.79", "Mo -5.23 1.03 0.00", "Te -3.40 0.01 1.77", "Te -3.35 0.00 -1.76", "Mo 1.72 -5.08 0.00", "Mo -0.13 -1.77 0.04", "Te 1.67 -2.97 1.76", "Te 1.64 -2.93 -1.74"], "deepest_minimum": ["Au 0.83 0.48 -0.72", "Mo -1.78 0.48 -0.08", "Mo -3.51 3.95 0.00", "Te -1.66 2.74 1.68", "Te -1.68 2.81 -1.75", "Mo 3.68 -2.17 0.01", "Mo 3.09 1.85 0.05", "Te 3.57 -0.13 1.84", "Te 3.52 -0.12 -1.80", "Mo 0.03 4.09 0.02", "Te 1.75 3.25 1.92", "Te 1.76 3.24 -1.87", "Mo 5.47 0.74 0.03", "Mo 3.41 4.45 0.04", "Mo -1.80 -5.02 -0.01", "Mo -3.60 -2.07 -0.04", "Te -1.86 -2.98 1.86", "Te -1.86 -3.01 -1.92", "Mo -5.30 0.97 -0.01", "Te -3.53 -0.09 1.84", "Te -3.58 -0.08 -1.91", "Mo 1.73 -5.02 0.00", "Mo -0.50 -1.77 -0.06", "Te 1.55 -2.78 1.66", "Te 1.59 -2.86 -1.71"], "top_of_the_path": ["Au 0.08 -0.04 1.66", "Mo -1.78 1.03 0.05", "Mo -3.44 4.09 0.00", "Te -1.73 3.03 1.85", "Te -1.71 2.97 -1.82", "Mo 3.39 -1.96 0.01", "Mo 1.88 1.12 0.04", "Te 3.51 0.00 1.88", "Te 3.45 0.02 -1.84", "Mo 0.02 3.96 0.01", "Te 1.76 3.08 1.88", "Te 1.74 3.02 -1.85", "Mo 5.27 0.92 0.00", "Mo 3.44 4.12 0.00", "Mo -1.85 -5.03 0.00", "Mo -3.43 -1.99 0.01", "Te -1.79 -3.06 1.88", "Te -1.75 -3.01 -1.85", "Mo -5.26 0.94 0.00", "Te -3.49 -0.01 1.85", "Te -3.43 0.00 -1.82", "Mo 1.83 -5.03 0.00", "Mo -0.04 -2.18 0.04", "Te 1.75 -3.04 1.88", "Te 1.70 -2.99 -1.84"]}, "run_times": ["relaxation with r²SCAN+rVV10 in our DFT code (3 atoms): 9 s on 8 vCPUs (AMD EPYC).", "starting structures, relaxed by the learned potential PET-MAD-S 1.6 (61 atoms): 36 s on 4 vCPUs (AMD EPYC).", "r²SCAN+rVV10 relaxations in our DFT code, with searches for lower electronic states, 20 runs (61 to 62 atoms): 117 to 620 s each on 16 vCPUs (AMD EPYC).", "a search for resting places and paths, by the learned potential PET-MAD-S 1.6 (62 atoms): 1,278 s on 8 vCPUs (AMD EPYC).", "r²SCAN+rVV10 climbing elastic band in our DFT code, with a search for lower electronic states at its top, 7 runs (62 atoms): 847 to 3,567 s each on 16 vCPUs (AMD EPYC).", "single points in our DFT code, with searches for lower electronic states, by r²SCAN+rVV10, rev-vdW-DF2, RPBE, 5 runs (1 to 62 atoms): 32 to 1,187 s each on 16 vCPUs (AMD EPYC).", "HSE06+rVV10 single point in our DFT code, started from r²SCAN+rVV10's, with searches for lower electronic states, 5 runs (1 to 62 atoms): 14 to 62 s each on one H200.", "single points in our DFT code, with searches for lower electronic states, by r²SCAN+rVV10 (61 atoms): 556 s on 16 vCPUs (AMD EPYC).", "r²SCAN+rVV10 relaxation of the solid metal in our DFT code (1 atoms): 7 s on 8 vCPUs (AMD EPYC)."]}